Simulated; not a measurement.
{"material": "amorphous Si₈Se₇₈Te₁₄", "family": "infrared chalcogenide glasses", "design": {"base": "Se", "second": "Si", "second_percent": 8, "third": "Te", "third_percent": 14, "fourth": null, "fourth_percent": 0}, "nominal_atomic_percent": {"Se": 78.0, "Si": 8.0, "Te": 14.0}, "method": "One cell of this glass, which learned potentials quenched from the melt and DFT then relaxed. One cell's values scatter about the glass's. The melts were cooled under a load, which was chosen to bring six trial glasses near their measured densities. So fast a quench leaves more disorder than a real glass has, and the composition may really crystallise or unmix. VASP then calculated the cells in r²SCAN+rVV10 at one k-point, without spin. A learned potential proposes how the ions follow a strain or a field, and directions in which it slides are pinned. That can leave one cell's modulus a fifth too high. The moduli are Voigt's averages, an upper bound. Neighbours are counted within 0.4 Å of the sum of their covalent radii but not across four-membered rings, and their means are over the atoms. The mean bond length averages each kind of bond's median. The formation energy is from the elements' crystals and molecules, with no correction. The electrons' responses are plain r²SCAN's. The spectrum is of independent electrons on a finer mesh, with the empty bands raised by HSE06's shift. Tauc's line is fitted where α is 100,000 to 400,000 per cm. The index is at 1550 nm, from that spectrum alone. The index leaves out the defects' absorption, below the Tauc gap or under 0.25 eV in r²SCAN. A nearly gapless cell's index can be a fifth from the others'.", "check_against_measurements": {"summary": "Against measurements on chalcogenide films and glasses, this method's mean error, and its root-mean-square error in a change, were: density 3% low and 4% (32 cases, and 1 with no value); Young's modulus 14% low and 20% (32 cases); index 7% high and 11% (18 cases); dielectric constant κ 4% high and 24% (8 cases, and 2 with no value); Tauc gap 22% low and 29% (27 cases). Over amorphous materials of all sorts, they were 1% high and 2% for 50 bond lengths, and 1% high and 13% for 53 coordination numbers. Between like materials the Tauc gap did no better than predicting no change. There were too few cases to judge dielectric constant κ. No formation energy or thermal conductivity was compared.", "properties": {"density": {"bar": "met", "least_change_taken_as_resolved": "10%"}, "Young's modulus": {"bar": "missed, with an error in a change of 20%, against a bar of 13% and 44% for predicting no change", "least_change_taken_as_resolved": "22%"}, "refractive index": {"bar": "missed, with an error in a change of 11%, against a bar of 3.5% and 22% for predicting no change", "least_change_taken_as_resolved": "13%"}, "mean bond length": {"bar": "missed, with an error in a change of 2.7% among films, against a bar of 2% and 22% for predicting no change", "least_change_taken_as_resolved": "4%"}, "mean coordination number": {"bar": "missed, with an error in a change of 13% (15% among films), against a bar of 10% and 69% for predicting no change", "least_change_taken_as_resolved": "17%"}}, "failed": {"Tauc gap, between like materials": "an error in a change of 29%, against a bar of 9% and 24% for predicting no change"}}, "atoms_in_the_cell": {"Se": 78, "Si": 8, "Te": 14}, "density_g_per_cm3": 4.351, "youngs_modulus_gpa": 13.81, "mean_coordination": 2.18, "mean_bond_length_angstrom": 2.411, "formation_energy_ev_per_atom": -0.015, "static_dielectric_constant": 13.433, "refractive_index": 2.892, "tauc_gap_ev": 1.227, "bulk_modulus_gpa": 11.685, "shear_modulus_gpa": 5.299, "electronic_dielectric_constant": 8.011, "hse06_gap_between_levels_at_gamma_ev": 1.487, "failures": [], "structure_from_the_learned_potential": {"cubic_cell_side_angstrom": 14.643, "positions_angstrom": {"Se": [[1.907, 14.27, 0.122], [0.086, 0.979, 7.096], [12.075, 7.782, 9.044], [7.632, 9.601, 1.136], [8.638, 10.807, 10.228], [0.049, 9.676, 2.328], [3.029, 10.489, 11.488], [7.172, 13.361, 1.093], [3.837, 2.404, 5.385], [10.462, 4.417, 11.196], [12.566, 13.887, 0.168], [7.252, 3.076, 3.745], [4.389, 2.279, 9.15], [9.312, 12.505, 6.249], [13.185, 4.77, 2.847], [8.32, 6.162, 2.303], [1.836, 11.902, 7.175], [2.232, 4.402, 1.773], [0.391, 4.729, 9.873], [5.045, 5.462, 7.291], [10.316, 0.7, 8.439], [7.983, 1.526, 10.778], [5.621, 13.088, 10.346], [3.611, 8.497, 4.534], [7.071, 10.282, 13.563], [12.768, 1.312, 3.835], [7.261, 2.558, 7.256], [2.4, 5.929, 13.24], [10.819, 14.346, 6.398], [1.291, 2.324, 2.535], [11.794, 9.726, 5.327], [9.772, 1.754, 14.108], [6.531, 10.305, 5.849], [3.212, 13.848, 7.337], [8.632, 5.543, 6.04], [0.302, 3.403, 6.057], [0.027, 13.878, 1.441], [5.28, 13.062, 7.918], [14.563, 0.006, 4.858], [0.352, 8.819, 13.655], [11.054, 7.79, 2.346], [13.759, 5.296, 11.737], [4.446, 1.167, 2.09], [3.936, 12.1, 2.759], [6.811, 4.789, 10.505], [6.364, 14.204, 4.569], [10.129, 11.103, 12.117], [3.115, 5.528, 8.818], [3.841, 9.031, 0.537], [0.595, 11.004, 4.169], [4.52, 3.098, 14.015], [12.26, 5.892, 6.392], [6.27, 6.674, 13.849], [12.245, 10.74, 11.261], [7.905, 13.03, 9.916], [0.711, 7.684, 6.896], [2.495, 7.712, 8.473], [0.991, 13.733, 10.445], [1.362, 6.11, 3.082], [11.545, 8.255, 0.113], [7.797, 7.837, 8.672], [2.867, 6.301, 4.914], [8.191, 3.518, 13.927], [12.549, 8.392, 11.265], [9.723, 7.242, 13.567], [0.387, 4.789, 13.663], [11.981, 11.605, 0.397], [11.365, 3.42, 2.135], [9.895, 4.552, 8.84], [3.751, 4.39, 12.171], [13.785, 9.054, 7.967], [10.582, 5.619, 4.759], [14.1, 13.566, 12.231], [4.451, 0.862, 13.163], [12.903, 2.021, 10.86], [9.003, 7.835, 6.733], [4.625, 8.726, 11.384], [0.924, 9.478, 11.459]], "Si": [[6.623, 2.761, 9.448], [8.399, 3.619, 11.665], [8.039, 7.45, 0.431], [14.267, 3.032, 3.926], [5.517, 1.624, 4.034], [5.066, 3.184, 7.128], [5.448, 13.795, 2.482], [5.341, 8.791, 13.579]], "Te": [[11.908, 3.647, 7.566], [14.358, 12.929, 8.284], [11.983, 14.347, 10.364], [12.071, 2.804, 14.353], [10.409, 10.611, 7.515], [6.007, 4.981, 2.51], [5.93, 9.682, 8.213], [6.75, 14.483, 13.388], [10.003, 9.881, 3.445], [3.224, 11.736, 0.287], [0.742, 2.063, 10.061], [6.156, 8.183, 4.48], [13.108, 12.173, 5.054], [14.625, 11.131, 0.15]]}}, "structure_relaxed_by_dft": {"cubic_cell_side_angstrom": 14.609, "positions_angstrom": {"Se": [[1.723, 14.341, 0.044], [0.194, 0.937, 7.055], [12.075, 7.54, 9.126], [7.79, 9.678, 0.941], [8.708, 10.849, 10.036], [14.486, 9.633, 2.27], [3.1, 10.473, 11.371], [6.458, 12.955, 0.738], [3.759, 2.281, 5.46], [10.475, 4.46, 11.167], [12.326, 13.842, 14.571], [6.995, 3.503, 4.001], [4.339, 2.371, 9.183], [9.209, 12.391, 6.399], [13.227, 4.637, 2.846], [8.338, 6.168, 2.226], [2.035, 11.627, 7.273], [2.238, 4.086, 1.766], [0.449, 4.777, 9.954], [5.076, 5.451, 7.191], [10.38, 0.769, 8.342], [7.946, 1.597, 10.856], [5.724, 13.109, 10.066], [3.541, 8.322, 4.538], [7.084, 10.161, 13.336], [12.69, 1.185, 3.892], [7.249, 2.513, 7.324], [2.33, 5.948, 13.458], [10.757, 14.209, 6.371], [1.487, 2.115, 2.904], [11.875, 9.586, 5.378], [9.701, 1.775, 14.131], [6.421, 10.107, 5.865], [3.292, 13.716, 7.206], [8.64, 5.622, 6.101], [0.162, 3.324, 6.156], [14.343, 14.097, 1.296], [5.448, 13.165, 7.639], [14.582, 14.562, 4.823], [0.522, 8.902, 13.599], [11.122, 7.644, 2.29], [13.742, 5.21, 11.833], [4.637, 1.436, 1.914], [3.626, 12.457, 2.894], [6.796, 4.848, 10.545], [6.441, 14.378, 4.403], [10.237, 11.11, 11.997], [3.18, 5.579, 8.767], [3.893, 9.158, 0.679], [0.612, 10.874, 4.081], [4.624, 3.19, 13.784], [12.297, 5.886, 6.4], [6.232, 6.66, 13.893], [12.324, 10.588, 11.17], [8.016, 13.165, 9.972], [0.622, 7.679, 6.877], [2.483, 7.743, 8.356], [1.134, 13.624, 10.43], [1.381, 5.894, 2.991], [11.583, 8.202, 0.051], [7.849, 7.843, 8.839], [2.806, 6.135, 4.887], [8.288, 3.662, 13.972], [12.601, 8.244, 11.33], [9.746, 7.22, 13.459], [0.393, 4.669, 13.771], [11.788, 11.527, 0.23], [11.305, 3.376, 2.241], [9.879, 4.589, 8.798], [3.698, 4.59, 12.134], [13.686, 8.959, 8.081], [10.569, 5.652, 4.794], [14.092, 13.44, 12.116], [4.352, 0.961, 12.879], [12.886, 2.03, 10.855], [9.052, 7.877, 6.901], [4.505, 8.57, 11.447], [0.973, 9.476, 11.369]], "Si": [[6.581, 2.82, 9.503], [8.422, 3.706, 11.694], [8.079, 7.481, 0.368], [14.219, 2.88, 3.97], [5.471, 1.819, 3.995], [5.061, 3.158, 7.119], [5.333, 13.935, 2.436], [5.257, 8.794, 13.625]], "Te": [[11.903, 3.624, 7.541], [14.534, 12.734, 8.274], [12.04, 14.326, 10.293], [12.021, 2.734, 14.429], [10.343, 10.604, 7.759], [5.921, 5.159, 2.272], [5.82, 9.461, 8.213], [6.648, 0.04, 13.387], [10.122, 9.685, 3.497], [2.979, 11.995, 0.419], [0.768, 2.128, 10.062], [6.083, 8.07, 4.31], [13.11, 11.94, 5.126], [14.471, 11.177, 0.088]]}}, "run_times": ["melt and quench on a learned NEP in LAMMPS, and an anneal on PET-MAD-S 1.6, 6 runs (100 atoms): 702 to 787 s each on 4 vCPUs (Intel Xeon).", "r²SCAN+rVV10 relaxation in VASP, 6 runs (100 atoms): 782 to 2,521 s each on 16 vCPUs (AMD EPYC, Intel Xeon).", "r²SCAN response to a field in VASP, 3 runs (100 atoms): 1,576 to 1,859 s each on 16 vCPUs (AMD EPYC, Intel Xeon).", "r²SCAN+rVV10 force constants in VASP, 3 runs (100 atoms): 444 to 662 s each on 16 vCPUs (Intel Xeon).", "r²SCAN+rVV10 elastic constants in VASP, 5 runs (100 atoms): 846 to 1,295 s each on 16 vCPUs (AMD EPYC, Intel Xeon).", "HSE06 levels in VASP, 4 runs (100 atoms): 185 to 1,185 s each on 16 vCPUs (AMD EPYC, Intel Xeon).", "r²SCAN optical spectrum in VASP, 4 runs (100 atoms): 436 to 627 s each on 16 vCPUs (AMD EPYC, Intel Xeon).", "r²SCAN response to a field in VASP, with no result: 81 s on 16 vCPUs (Intel Xeon).", "r²SCAN+rVV10 elastic constants in VASP, with no result: 908 s on 16 vCPUs (AMD EPYC)."]}